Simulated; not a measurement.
{"formula": "MnTi2(PO4)3", "space_group": "R-3c", "property": "magnetic ground state among collinear orders", "method": {"name": "r²SCAN+U (U = 1.7 eV on Mn and 1.4 eV on Ti)", "program": "dft", "known_error": "On oxides and halides with a U in our tests, it told rightly whether a magnet has a net moment or is an antiferromagnet in 158 of 184, missed measured ordered moments by 0.3 μB on average, and gave an order to 10 of 11 that really have none. Its competing phases and elements may have used one too. Put on one zero, their energies agreed within 0.13 meV per atom in nine of ten, but about one magnetic run in fifty ended in another state."}, "notes": ["The moments are spins alone, and a site's is that within a sphere whose radius is about 0.4 of its atom's shortest bond.", "In our tests on oxides, the gap in r²SCAN with a U missed measured ones by 0.5 eV on average, and was about as often too wide as too narrow."], "caution": "Some of these results are doubtful; see the notes after them.", "structure": {"cell": {"a": 8.623, "c": 20.936}, "sites": [["Mn", "6b", 0, 0, 0], ["Ti", "12c", 0, 0, 0.1445], ["P", "18e", 0.2934, 0, 0.25], ["O", "36f", -0.003, 0.1914, 0.1901], ["O", "36f", 0.0196, 0.1856, 0.9219]], "relaxed_in": "r²SCAN+U (U = 1.7 eV on Mn and 1.4 eV on Ti)", "starting_structure": "a calculated one from the Materials Project"}, "values": {"magnetic_order": "ferrimagnetic", "kind_of_order_is_decided_in_this_method": false, "net_moment_μB_per_formula_unit": 4.0, "magnetisation_T": 0.21, "site_moments_μB": {"Mn": 4.36, "Ti": -0.37}, "list_of_orders": [{"order": "spins opposed in all of the Mn–Ti pairs at 3.04 Å, none of the Ti–Ti pairs at 4.41 Å and 1/3 of the Mn–Ti pairs at 4.99 Å", "energy_meV_per_magnetic_atom": -8.3}, {"order": "the ground state's order (spins opposed in all of the Mn–Ti pairs at 3.04 Å, none of the Ti–Ti pairs at 4.41 Å and all of the Mn–Ti pairs at 4.99 Å)", "energy_meV_per_magnetic_atom": -8.2}, {"order": "parallel spins", "energy_meV_per_magnetic_atom": 0}]}, "ground_state": {"method": "r²SCAN+U", "program": "dft", "energy_above_hull_meV_per_atom": 1}, "notes_on_the_results": {"notes": ["By their coarse meshes of k-points, the list's energies can be several meV off.", "The magnetic order is undecided, since the lowest states are too close to rank with confidence. One of them has opposed spins and no net moment, and the values are for another. Spins are opposed in all of the Mn–Ti pairs at 3.03 Å.", "No state is clearly lower than this one, of those found from ten collinear starts. The list's distances and energies, per Mn or Ti atom, are from rougher runs with fewer k-points, on the structure relaxed from parallel spins. With the two compared states relaxed and with the full k-points, this state lies 9.0 meV per Mn or Ti atom below parallel spins. The list leaves out further states, from +0.5 up.", "The electrons with a U may settle in several states, and this is the lowest that a search found in this cell."]}}